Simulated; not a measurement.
{"formula": "Y2Sc", "space_group": "R3m", "property": "magnetic ground state among collinear orders", "method": {"name": "r²SCAN", "program": "dft", "known_error": "On metals with no moment on V to Ni or in an f shell in our tests, it told rightly whether a magnet has a net moment or is an antiferromagnet in 4 of 7, gave moments to 7 of 18 that have no magnetic order, and made weak magnets' moments several times too large. Its competing phases and elements may have used any of our builds. Put on one zero, their energies agreed within 0.13 meV per atom in nine of ten, but about one magnetic run in fifty ended in another state."}, "notes": ["The moments are spins alone, and a site's is that within a sphere whose radius is about 0.4 of its atom's shortest bond.", "A label such as Y1 counts that element's sites, in the structure's order.", "r²SCAN can give a metal moments that are too large, or that the real one lacks, and can choose the wrong order."], "caution": "Some of these results are doubtful; see the notes after them.", "structure": {"cell": {"a": 3.527, "c": 25.473}, "sites": [["Y", "3a", 0, 0, 0], ["Y", "3a", 0, 0, 0.2163], ["Sc", "3a", 0, 0, 0.4421]], "relaxed_in": "r²SCAN", "starting_structure": "a calculated one, made by putting other elements into a structure from the Materials Project or the Crystallography Open Database and relaxing it with the learned potential PET-OMat"}, "values": {"magnetic_order": "ferrimagnetic", "kind_of_order_is_decided_in_this_method": true, "net_moment_μB_per_formula_unit": 0.06, "magnetisation_T": 0.008, "site_moments_μB": {"Y1": -0.29, "Sc": 0.4}, "spin_polarisation_at_fermi_level_percent": -21, "list_of_orders": [{"order": "the ground state's order (spins opposed in all of the Sc–Y1 pairs at 3.44 Å and all at 6.06 Å)", "energy_meV_per_magnetic_atom": 0}, {"order": "spins opposed in none of the Sc–Y1 pairs at 3.44 Å and 1/3 at 6.06 Å", "energy_meV_per_magnetic_atom": 13.0}, {"order": "spins opposed in all of the Sc–Y1 pairs at 3.44 Å, all of the Y1–Y2 pairs at 5.51 Å and 2/3 of the Sc–Y1 pairs at 6.06 Å (0.3 μB on Y)", "energy_meV_per_magnetic_atom": 33}]}, "ground_state": {"method": "r²SCAN", "program": "dft", "energy_above_hull_meV_per_atom": 53}, "notes_on_the_results": {"notes": ["By their coarse meshes of k-points, the list's energies can be several meV off.", "The polarisation is averaged over about 0.1 eV, and is negative since it favours the minority spin.", "Another structure of this formula, one from Alexandria in space group C2/m, lies 20 meV per atom below the crystal.", "Spins are opposed in all of the Sc–Y1 pairs at 3.44 Å and in none of the Sc–Sc pairs at 3.53 Å.", "This is the lowest state found from nine collinear starts. The list's distances and energies, per magnetic atom, are from rougher runs with fewer k-points, on the structure relaxed from parallel spins. Some spins of a parallel start turned over by themselves, so there is no relaxed parallel state to compare with. The list leaves out further states, from +35 up. The atoms that count as magnetic here are half of the Y and all of the Sc."]}}